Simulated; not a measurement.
{"formula": "HfMn6Ge6", "space_group": "P6/mmm", "property": "Raman spectrum", "method": {"name": "harmonic modes at Γ, from force constants by displacements in r²SCAN", "program": "The DFT code, with our own scripts for the modes and their symmetries", "known_error": "In our tests on 8 metals, half of 23 measured Raman lines were met within 2.1%, but three were 13 to 15% off."}, "notes": ["Only a few kinds of bond are examined in naming a mode's motion, so it may also stretch others.", "The lines' areas aren't calculated.", "Scattering by magnons is left out.", "The k-points can move a metal's low modes far: in our tests a denser mesh raised one by half in one metal, and made a large imaginary one real in another.", "The values leave out spin–orbit coupling.", "The remaining notes are on the crystal's structure and ground state.", "r²SCAN can give a metal moments that are too large, or that the real one lacks, and can choose the wrong order."], "caution": "Some of these results are doubtful; see the notes after them.", "values": {"lines_allowed_by_symmetry": 8, "strongest_line_cm-1": null, "strongest_line_percent_of_area": null, "strongest_line_efficiency_1e-9_per_cm_per_sr": null, "total_efficiency_1e-9_per_cm_per_sr": null, "lines": [{"frequency_cm-1": 122, "symmetry": "E1g", "kinetic_energy_and_motion": "Ge 52%, Mn 48%"}, {"frequency_cm-1": 127, "symmetry": "E2g", "kinetic_energy_and_motion": "Ge 83%, Mn 17%; stretches Ge–Ge"}, {"frequency_cm-1": 169, "symmetry": "E2g", "kinetic_energy_and_motion": "Ge 96%; stretches Ge–Ge"}, {"frequency_cm-1": 186, "symmetry": "E1g", "kinetic_energy_and_motion": "Mn 54%, Ge 46%; stretches Mn–Ge"}, {"frequency_cm-1": 215, "symmetry": "A1g", "kinetic_energy_and_motion": "Ge 98%; stretches Ge–Ge"}, {"frequency_cm-1": 247, "symmetry": "A1g", "kinetic_energy_and_motion": "Mn 98%; stretches Mn–Ge"}, {"frequency_cm-1": 288, "symmetry": "E2g", "kinetic_energy_and_motion": "Mn 79%, Ge 21%; stretches Mn–Ge"}, {"frequency_cm-1": 291, "symmetry": "E1g", "kinetic_energy_and_motion": "Mn 98%"}], "optical_modes_by_where_symmetry_allows_them": {"Raman": "2A1g + 3E1g + 3E2g", "infrared": "4A2u + 5E1u", "neither Raman nor infrared": "3B1g + B1u + B2g + B2u + E2u"}}, "structure": {"cell": {"a": 5.092, "c": 8.13}, "sites": [["Hf", "1a", 0, 0, 0], ["Mn", "6i", 0.5, 0, 0.2492], ["Ge", "2c", "1/3", "2/3", 0], ["Ge", "2d", "1/3", "2/3", 0.5], ["Ge", "2e", 0, 0, 0.3387]], "relaxed_in": "r²SCAN", "starting_structure": "a calculated one from the Materials Project"}, "ground_state": {"method": "r²SCAN", "program": "dft", "energy_above_hull_meV_per_atom": 6, "magnetic_order": "antiferromagnetic"}, "notes_on_the_results": {"notes": ["In r²SCAN the crystal has no gap, so any laser would be in resonance.", "A separate calculation of its harmonic spectrum, by frozen waves, found no imaginary mode at its own wavevectors."]}, "run_times": {"this_property": ["r²SCAN finite-difference Γ-point phonons with their ground state (26 atoms, 300 k-points, spin-polarised): 74 min on 16 vCPUs (Intel Xeon)."]}}